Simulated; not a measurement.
{"material": "amorphous Ta₄₄Ge₄₀Hf₁₆ oxide", "family": "optical oxide films and glasses", "design": {"base": "Ta", "second": "Ge", "second_percent": 40, "third": "Hf", "third_percent": 16, "fourth": null, "fourth_percent": 0}, "nominal_atomic_percent": {"Ge": 12.42, "Hf": 4.97, "O": 68.94, "Ta": 13.66}, "method": "The learned potential PET-MAD-S 1.6 cooled 6 melts of about 102 atoms (starting temperature 4100 to 4500 K) at 91 to 98 K/ps, with its pressure corrected to DFT's, to 45% of their starting temperature, and then to 300 K in a few ps. r²SCAN+rVV10 then relaxed each glass's atoms and volume at 0 K. Springs kept the hot anions from pairing. So fast a quench leaves more disorder than a real glass has, and the composition may really crystallise or unmix. VASP then calculated the cells in r²SCAN+rVV10 at one k-point, without spin. A cell counts as relaxed if no force is over 0.15 eV/Å. A learned potential proposes how the ions follow a strain or a field, and directions in which it slides are pinned. That can leave one cell's modulus a fifth too high. The moduli are Voigt's averages, an upper bound. Neighbours are counted within 1.32 times the cation's usual distance to its three nearest anions, and their means are over the cations. The mean bond length averages each kind of bond's median. The formation energy is from the elements' crystals and molecules, whose runs had their own cutoff and k-meshes, with no correction. The electrons' responses are plain r²SCAN's. The spectrum is of independent electrons on a finer mesh, with the empty bands raised by HSE06's shift. Tauc's line is fitted where α is 30,000 to 200,000 per cm, and no gap is given where it ends well below the cells' lowest transitions. The index is at 633 nm, from ε∞ in a finite field, with that spectrum's dispersion.", "check_against_measurements": {"summary": "Against measurements on dense films and bulk glasses of oxides and oxynitrides, this method's mean error, and its root-mean-square error in a change, were: density 1% low and 5% (45 cases); Young's modulus 18% low and 21% (29 cases); index 1% high and 3% (34 cases); dielectric constant κ 3% low and 37% (76 cases); Tauc gap 13% low and 23% (31 cases, and 1 with no value). Over amorphous materials of all sorts, they were 1% high and 2% for 50 bond lengths, and 1% high and 13% for 53 coordination numbers. No formation energy or thermal conductivity was compared.", "properties": {"density": {"bar": "met", "least_change_taken_as_resolved": "12%"}, "Young's modulus": {"bar": "missed, with an error in a change of 21% (23% among films), against a bar of 11% and 64% for predicting no change", "least_change_taken_as_resolved": "26%"}, "refractive index": {"bar": "missed, with an error in a change of 4.1% among films, against a bar of 3.5% and 19% for predicting no change", "least_change_taken_as_resolved": "7%"}, "dielectric constant κ": {"bar": "missed, with an error in a change of 37% (45% among films), against a bar of 15% and 90% for predicting no change", "least_change_taken_as_resolved": "57%"}, "Tauc gap": {"bar": "missed, with an error in a change of 23%, against a bar of 9% and 39% for predicting no change", "least_change_taken_as_resolved": "26%"}, "mean bond length": {"bar": "missed, with an error in a change of 2.7% among films, against a bar of 2% and 22% for predicting no change", "least_change_taken_as_resolved": "4%"}, "mean coordination number": {"bar": "missed, with an error in a change of 13% (15% among films), against a bar of 10% and 69% for predicting no change", "least_change_taken_as_resolved": "17%"}}}, "density_g_per_cm3": {"mean": 6.374, "standard_error": 0.173, "cells": 6}, "youngs_modulus_gpa": {"mean": 80.981, "standard_error": 5.981, "cells": 6}, "refractive_index": {"mean": 1.925, "standard_error": 0.041, "cells": 4}, "static_dielectric_constant": {"mean": 12.227, "standard_error": 1.019, "cells": 4}, "tauc_gap_ev": {"mean": 5.029, "standard_error": 0.099, "cells": 4}, "mean_coordination": {"mean": 5.147, "standard_error": 0.098, "cells": 6}, "mean_bond_length_angstrom": {"mean": 1.915, "standard_error": 0.012, "cells": 6}, "formation_energy_ev_per_atom": {"mean": -2.627, "standard_error": 0.008, "cells": 6}, "reuss_lower_bound_on_youngs_modulus_gpa": 71.023, "neighbours": {"Ge": {"O": {"number": 4.224, "median_distance_angstrom": 1.76}}, "Hf": {"O": {"number": 6.233, "median_distance_angstrom": 2.093}}, "O": {"Ge": {"number": 0.761, "median_distance_angstrom": 1.76}, "Hf": {"number": 0.443, "median_distance_angstrom": 2.093}, "Ta": {"number": 1.114, "median_distance_angstrom": 1.949}}, "Ta": {"O": {"number": 5.595, "median_distance_angstrom": 1.949}}}, "spectrum": {"note": "Near and below the gap it includes the defect states that so fast a quench leaves.", "photon_energy_ev": [4.0, 4.5, 5.0, 5.5, 6.0, 6.5, 7.0, 7.5, 8.0], "epsilon_2": [0.0, 0.0, 0.027, 0.39, 1.533, 2.909, 3.914, 4.197, 4.049]}, "notes_on_the_results": {"remarks": ["HSE06's highest filled and lowest empty levels at Γ, which may be a defect's, lie 5.07, 4.70, 4.89, 5.22 eV apart in the cells. It puts the six levels on each side of the gap 1.12 eV further apart, on average, than r²SCAN does.", "Tauc's line is fitted to the cells' mean r²SCAN spectrum of independent electrons, raised by that much, where α is 30,000 to 200,000 cm⁻¹. α first reaches 10,000 cm⁻¹ at 5.20 eV and 100,000 cm⁻¹ at 5.75 eV.", "The cells' own indices are 1.844, 2.025, 1.955, 1.871, and those cells' mean density is 6.327 g/cm³."]}, "run_times": ["melt and quench on the learned potential PET-MAD-S 1.6 (with VASP's single points, to correct its pressure), 6 runs (100 to 103 atoms): 14,549 to 19,419 s each on 4 vCPUs (AMD EPYC).", "r²SCAN+rVV10 relaxation in VASP, 6 runs (100 to 103 atoms): 1,443 to 5,168 s each on 16 vCPUs (AMD EPYC, Intel Xeon).", "r²SCAN response to a field in VASP, 4 runs (100 to 103 atoms): 1,301 to 4,278 s each on 16 vCPUs (AMD EPYC, Intel Xeon).", "r²SCAN+rVV10 force constants in VASP, 4 runs (100 to 103 atoms): 1,048 to 1,950 s each on 16 vCPUs (AMD EPYC).", "r²SCAN+rVV10 elastic constants in VASP, 6 runs (100 to 103 atoms): 1,784 to 2,863 s each on 16 vCPUs (AMD EPYC, Intel Xeon).", "HSE06 levels in VASP, 4 runs (100 to 103 atoms): 342 to 561 s each on 16 vCPUs (AMD EPYC).", "r²SCAN optical spectrum in VASP, 4 runs (100 to 103 atoms): 677 to 1,023 s each on 16 vCPUs (AMD EPYC, Intel Xeon).", "r²SCAN response to a field in VASP (again, by damped steps, as the Born charges had missed their sum rule) (103 atoms): 5,026 s on 16 vCPUs (AMD EPYC)."]}